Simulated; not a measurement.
{"formula": "MnPt", "space_group": "P4/mmm", "property": "relaxed structure and ground state", "method": {"name": "rev-vdW-DF2", "program": "VASP 6.6.1", "in_general": "The crystal is relaxed with density functional theory in VASP, a plane-wave PAW code, using rev-vdW-DF2, a nonlocal van der Waals functional, with spin. DFT starts from a learned potential's guess (PET-MAD or PET-OMat) where that lies near the starting structure, and from the starting structure too where the guess goes far. A few collinear magnetic orders are tried wherever a moment survives, and the relaxation keeps the starting symmetry unless such an order lowers it. All this is at 0 K, for perfectly ordered crystals, without zero-point energy, spin–orbit coupling or a Hubbard U. VASP gives the energies, forces and stresses, and our own optimiser moves the atoms and the cell, with the stress corrected for the finite cutoff.", "caveats": ["This functional's exchange is a GGA's, which makes a magnetic insulator's gap far too narrow, or closes it. In our test rev-vdW-DF2 gave NiCl₂ 1.0 eV, where HSE06 gave 4.2."]}, "notes": ["This functional's exchange is a GGA's, which makes a magnetic insulator's gap far too narrow, or closes it. In our test rev-vdW-DF2 gave NiCl₂ 1.0 eV, where HSE06 gave 4.2."], "values": {"volume_Å3_per_atom": 14.34, "density_g_per_cm3": 14.48, "formation_energy_eV_per_atom": -0.457, "band_gap_eV": 0.0, "magnetic_order": "antiferromagnetic", "net_spin_moment_μB_per_formula_unit": 0.0, "largest_atomic_spin_moment_μB": 3.61}, "structure": {"cell": {"a": 2.786, "c": 3.694}, "sites": [["Mn", "1a", 0, 0, 0], ["Pt", "1d", 0.5, 0.5, 0.5]], "relaxed_in": "rev-vdW-DF2", "starting_structure": "a measured one from the Crystallography Open Database", "before_relaxation": {"space_group": "P4/mmm", "cell": {"a": 2.83, "c": 3.66}, "sites": [["Mn", "1a", 0, 0, 0], ["Pt", "1d", 0.5, 0.5, 0.5]]}}, "measured": ["Measured at an unlisted temperature: a = 2.830 Å and c = 3.660 Å (Philosophical Magazine, Serie 8 10, 291, 1964; COD 1523307). The relaxed volume is 2.2% smaller."], "notes_on_the_results": {"notes": ["Relaxed MnPt: space group P4/mmm, 2 atoms in the primitive cell, 14.34 Å³ per atom, 14.48 g/cm³", "Neighbours: Mn has 8 Pt at 2.70 Å and 4 Mn at 2.79 Å [cuboctahedron]. Pt has 8 Mn at 2.70 Å and 4 Pt at 2.79 Å [cuboctahedron].", "Formation energy: −0.457 eV per atom, from antiferromagnetic γ-Mn (space group I4/mmm, not its usual form) and fcc Pt (space group Fm-3m).", "Magnetism: antiferromagnetic, with no net moment. Spins are opposed in all of the Mn–Mn pairs at 2.79 Å and in none at 3.69 Å. The spins form alternating (110) layers, 2.0 Å apart. The moments within atomic spheres, whose radii are about 0.4 of each atom's shortest bond and so grow with it, are Mn ±3.61 μB.", "This is the lowest state found from 14 collinear starts. On one structure close to the final one, rougher runs with fewer k-points give the states these energies in meV per Mn, by the share of Mn–Mn pairs that are opposed: this order (all at 2.79 Å and none at 3.69 Å), −383; all at 2.79 Å and all at 3.69 Å, −307; none at 2.79 Å and all at 3.69 Å, −77; half at 2.79 Å and all at 3.69 Å, −69; parallel, 0. With each relaxed and with the full k-points, this state lies 332 meV per Mn below parallel spins.", "Band gap (rev-vdW-DF2): none, so it is a metal. Its electrons could fill whole bands, but these overlap the next by at least 1.75 eV. The density of states at the Fermi level, averaged over about 0.1 eV, is 0.13 per eV per atom."]}, "run_times": {"this_calculation": ["VASP, rev-vdW-DF2 single point, 22 runs (spin-polarised, light settings): from 17 s (2 atoms, 150 k-points) to 3.5 min (8 atoms, 384 k-points) on 16 vCPUs, summing to 19 min.", "The learned potential PET-OMat, finite-difference Hessian to precondition DFT's relaxation, 7 runs: from 8 s to 11 s (both of those: 4 atoms) on 4 vCPUs (Intel Xeon), summing to 67 s.", "VASP, rev-vdW-DF2 relaxation, 7 runs (spin-polarised): from 2.6 min (4 atoms, 320 k-points, 3 steps) to 9.9 min (4 atoms, 336 k-points, 14 steps) on 16 vCPUs, summing to 32 min.", "VASP, rev-vdW-DF2 single point with band energies (4 atoms, 1,936 k-points, bands at 193 k-points, spin-polarised): 2.5 min on 16 vCPUs (AMD EPYC).", "Together these used 14 vCPU-hours."]}}